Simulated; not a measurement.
{"formula": "Y3AuO6", "space_group": "P-1", "property": "Seebeck coefficient against doping and temperature", "of": {"carriers": "electrons"}, "method": {"name": "Boltzmann equation at a constant relaxation time, on HSE06's bands with spin–orbit coupling, as our own script fitted them to its levels and r²SCAN's", "program": "The DFT code and BoltzTraP2 26.3.1", "known_error": "In our only tests with gaps over 1 eV in r²SCAN, on three oxides and TiCoSb, whose gaps reach 2.2 eV, it fell short of all 14 measured coefficients, typically by a third."}, "notes": ["BoltzTraP2 interpolated the bands from 436 k-points that symmetry leaves distinct, and misses further points near the edges by about 1 meV.", "Each mass is that of one parabolic band with as many electrons and the same conductivity or Seebeck coefficient.", "While one sign of carrier conducts, the coefficient depends on how the relaxation time changes with energy, and not on its length. The second set of values has scattering in proportion to the density of states, which in doped crystals missed measurements by more, nearly always falling short, and sometimes had the wrong sign.", "The highest power factor is sought among the dopings of 10¹⁷ to 10²¹ per cm³ that give the coefficient the carriers' own sign, and leave the Fermi level within 0.5 eV of the gap.", "Doping only moves the Fermi level in the static crystal's bands, which is crude at 10²¹ per cm³. Phonon drag and polarons are left out, and whether the crystal can be so doped or so heated isn't calculated.", "The remaining notes are on the crystal's structure and ground state.", "In our tests on compounds of Rh, Ir, Pd, Pt or Au with oxygen or a halogen, the gap in r²SCAN was typically 30 to 50% narrower than HSE06's, which may itself be too wide."], "caution": "Some of these results are doubtful; see the notes after them.", "structure": {"cell": {"a": 3.579, "b": 5.53, "c": 7.017, "alpha": 90.02, "beta": 102.73, "gamma": 91.22}, "sites": [["Y", "1a", 0, 0, 0], ["Y", "2i", 0.3888, 0.4694, 0.7357], ["Au", "1b", 0, 0, 0.5], ["O", "2i", 0.1274, 0.7985, 0.2879], ["O", "2i", 0.1641, 0.3135, 0.3931], ["O", "2i", 0.478, 0.7439, 0.9716]], "relaxed_in": "r²SCAN", "starting_structure": "a guess, made by putting other elements into another crystal's structure, and relaxing or resizing it with learned potentials"}, "values": {"net_doping_per_cm3": [1e+18, 1e+19, 1e+20, 1e+21], "seebeck_coefficient_microvolt_per_K": {"300 K": [-647, -449, -253, -74], "600 K": [-712, -514, -315, -122], "900 K": [-745, -546, -348, -151]}, "seebeck_coefficient_with_scattering_by_density_of_states_microvolt_per_K": {"300 K": [-618, -420, -230, -66], "600 K": [-694, -495, -298, -106], "900 K": [-725, -527, -328, -129]}, "seebeck_coefficient_by_axis_microvolt_per_K": {"best conducting": {"300 K": [-648, -450, -254, -73], "600 K": [-712, -514, -316, -122], "900 K": [-745, -546, -348, -150]}, "second": {"300 K": [-650, -452, -256, -76], "600 K": [-714, -516, -318, -123], "900 K": [-745, -547, -348, -149]}, "third": {"300 K": [-592, -394, -196, -34], "600 K": [-667, -468, -272, -112], "900 K": [-751, -553, -358, -204]}}, "conductivity_over_relaxation_time_1e18_per_ohm_m_s": {"300 K": [0.012, 0.12, 1.2, 11], "600 K": [0.011, 0.11, 1.1, 11], "900 K": [0.01, 0.1, 1.0, 9.5]}, "conductivity_over_relaxation_time_by_axis_1e18_per_ohm_m_s": {"best conducting": {"300 K": [0.027, 0.27, 2.7, 25], "600 K": [0.025, 0.25, 2.5, 24], "900 K": [0.023, 0.23, 2.3, 21]}, "second": {"300 K": [0.0087, 0.087, 0.87, 8.2], "600 K": [0.0082, 0.082, 0.82, 7.7], "900 K": [0.0075, 0.075, 0.74, 6.9]}, "third": {"300 K": [0.00085, 0.0084, 0.075, 0.33], "600 K": [0.0005, 0.005, 0.047, 0.31], "900 K": [0.00041, 0.0041, 0.04, 0.34]}}, "fermi_level_above_the_conduction_band_bottom_eV": {"300 K": [-0.13, -0.07, -0.01, 0.1], "600 K": [-0.32, -0.2, -0.07, 0.09], "900 K": [-0.52, -0.34, -0.15, 0.06]}, "conductivity_mass_in_electron_masses": {"300 K": [2.3, 2.3, 2.3, 2.5], "600 K": [2.5, 2.5, 2.5, 2.7], "900 K": [2.7, 2.7, 2.8, 3.0]}, "seebeck_mass_in_electron_masses": {"300 K": [3.3, 3.3, 3.2, 2.5], "600 K": [2.7, 2.7, 2.7, 2.3], "900 K": [2.3, 2.3, 2.3, 2.0]}, "highest_power_factor_over_relaxation_time_1e10_W_per_m_K2_s": {"300 K": 9.5, "600 K": 17, "900 K": 22}, "doping_at_that_power_factor_per_cm3": {"300 K": 3e+20, "600 K": 5e+20, "900 K": 7e+20}, "seebeck_coefficient_at_that_power_factor_microvolt_per_K": {"300 K": -165, "600 K": -175, "900 K": -180}, "gap_of_these_bands_eV": 3.62}, "ground_state": {"method": "r²SCAN", "program": "dft", "energy_above_hull_meV_per_atom": 0, "magnetic_order": "none"}, "notes_on_the_results": {"notes": ["The bands are r²SCAN's, corrected by a fit to HSE06's own levels at 56 k-points. Near the edges the fit misses a point that is left out of it by about 4 meV, on average.", "The bands have a gap of 3.62 eV, against a gap of 2.32 eV in r²SCAN with spin–orbit coupling.", "Within 0.3 eV of their bottom, the conduction bands have minima at the zone-boundary point k = (0, 0.5, 0) (one valley). Here k is in the reciprocal axes of the conventional cell. Valleys with a barrier of under 15 meV between them count as one.", "The values without an axis are for grains of all orientations side by side. In so low a symmetry the axes are the conductivity's principal ones, which are found anew at each doping and temperature. It can conduct under 5% as well along the third as it does at best, so the coefficient there is of little use."]}, "run_times": {"this_property": ["r²SCAN+SOC single point with band energies, 5 runs (10 atoms, 72 k-points): from 11 s (bands at 20 k-points) to 31 s (bands at 166 k-points) on 16 vCPUs (AMD EPYC), summing to 99 s.", "Gaussian-process model of a hybrid's correction to the bands, 3 runs: 2 s each on 4 vCPUs (Intel Xeon), summing to 6 s.", "HSE06+SOC single point with band energies, 2 runs (10 atoms, 36 k-points, light settings): 59 s (bands at 16 k-points) and 70 s (bands at 20 k-points) on 16 vCPUs (AMD EPYC).", "BoltzTraP2, band interpolation and Boltzmann transport (10 atoms, 8 bands, 436 irreducible k-points): 5 s on 4 vCPUs (Intel Xeon).", "BoltzTraP2, band interpolation and search for valleys (10 atoms, 8 bands, 436 irreducible k-points): 2 s on 4 vCPUs (Intel Xeon).", "Together these used 62 vCPU-minutes."]}}